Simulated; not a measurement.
{"formula": "ZnAl2O4", "space_group": "Fd-3m", "property": "band gap", "method": {"name": "HSE06, without phonons or spin–orbit coupling, but for the values that name the coupling", "program": "dft"}, "structure": {"origin_choice": 2, "cell": {"a": 8.079}, "sites": [["Zn", "8a", 0.125, 0.125, 0.125], ["Al", "16d", 0.5, 0.5, 0.5], ["O", "32e", 0.2641, 0.2641, 0.2641]], "relaxed_in": "r²SCAN", "starting_structure": "a measured one from the Crystallography Open Database"}, "values": {"band_gap_eV": 5.99, "gap_type": "direct", "valence_top_at": "Γ", "conduction_bottom_at": "Γ", "least_direct_gap_eV": 5.99, "band_gap_with_spin_orbit_eV": 5.99}, "ground_state": {"method": "r²SCAN", "program": "dft", "energy_above_hull_meV_per_atom": 0, "band_gap_eV": 4.77, "magnetic_order": "none"}, "notes_on_the_results": {"notes": ["Spin–orbit coupling doesn't change the gap in r²SCAN on this structure, and so is taken not to change HSE06's."], "on_the_method": {"known_error": "In our tests on crystals other than halides to which it gave 4 to 6 eV, HSE06 missed 14 measured band gaps by 0.4 eV on average, nearly always too narrow, and 28 edges of absorption by as much, either way."}}, "run_times": {"this_property": ["HSE06 single point (14 atoms, 4×4×4 k-mesh): 10 s on 16 vCPUs (Intel Xeon).", "r²SCAN+SOC single point with band energies (14 atoms, 4×4×4 k-mesh, with a search for the band edges): 19 s on 16 vCPUs (Intel Xeon).", "Together these used 7.7 vCPU-minutes.", "Of these, the runs added for a study of the band edges with spin–orbit coupling used 5.1 vCPU-minutes."]}}